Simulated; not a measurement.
{"formula": "Rb2SrPaTe4", "space_group": "P2/m", "property": "magnetic ground state among collinear orders", "method": {"name": "r²SCAN+rVV10", "program": "dft", "known_error": "On compounds of Ce, Yb and the actinides in our tests, it told rightly whether a magnet has a net moment or is an antiferromagnet in 29 of 41, and gave moments to 30 of 43 that have no magnetic order. Its competing phases and elements may have used any of our builds. Put on one zero, their energies agreed within 0.13 meV per atom in nine of ten, but about one magnetic run in fifty ended in another state."}, "notes": ["The moments are spins alone, and a site's is that within a sphere whose radius is about 0.4 of its atom's shortest bond.", "The values with spin–orbit coupling rest on a further run, with no atom moved and the spins started along c. All the others leave it out.", "Few compounds of Pa have been made, so a missing competing phase is likelier than usual.", "A partly filled 5f shell has several states in r²SCAN, and a calculation can end in one that is up to 0.1 eV per atom above the lowest, with another gap and another ranking of the magnetic orders.", "The moments on protactinium are the spins alone, without the orbital moment, which opposes the spin and is usually as large or larger. The real moments on protactinium, and their order, may be quite different, or they may vanish.", "The fillings of the 5f orbitals in these states weren't compared, so some of the difference between them may not be a coupling of the spins.", "With moments on an open 5f shell, the gap in r²SCAN+rVV10 was typically one to two thirds of HSE06's in our tests, both without spin–orbit coupling, which may narrow them.", "With spin–orbit coupling a gap in r²SCAN+rVV10 is usually too narrow, so it needn't be nearer the real one than the gap without."], "caution": "Some of these results are doubtful; see the notes after them.", "values": {"magnetic_order": "antiferromagnetic", "kind_of_order_is_decided_in_this_method": true, "net_moment_μB_per_formula_unit": 0.0, "site_moments_μB": {"Pa": [1.07, -1.07]}, "with_spin_orbit": {"sizes_of_spin_moments_μB": {"Pa": 0.97}}, "without_it_on_the_same_k_points": {"sizes_of_spin_moments_μB": {"Pa": 1.07}}, "list_of_orders": [{"order": "the ground state's order (spins opposed in half of the Pa–Pa pairs at 4.64 Å, none at 8.14 Å and all at 8.81 Å)", "energy_meV_per_magnetic_atom": -109}, {"order": "spins opposed in none of the Pa–Pa pairs at 4.64 Å, all at 8.14 Å and all at 8.81 Å", "energy_meV_per_magnetic_atom": -0.4}, {"order": "spins opposed in none of the Pa–Pa pairs at 4.64 Å, half at 8.14 Å and all at 8.81 Å", "energy_meV_per_magnetic_atom": -0.2}, {"order": "spins opposed in none of the Pa–Pa pairs at 4.64 Å, all at 8.14 Å and none at 8.81 Å", "energy_meV_per_magnetic_atom": -0.1}, {"order": "parallel spins", "energy_meV_per_magnetic_atom": 0}, {"order": "spins opposed in all of the Pa–Pa pairs at 4.64 Å, none at 8.14 Å and none at 8.81 Å", "energy_meV_per_magnetic_atom": 9.0}]}, "structure": {"cell": {"a": 8.121, "b": 4.674, "c": 8.81, "beta": 107.58}, "sites": [["Rb", "1a", 0, 0, 0], ["Rb", "1e", 0.5, 0.5, 0], ["Sr", "1f", 0, 0.5, 0.5], ["Pa", "1g", 0.5, 0, 0.5], ["Te", "2m", 0.2575, 0, 0.709], ["Te", "2n", 0.2813, 0.5, 0.295]], "relaxed_in": "r²SCAN+rVV10", "starting_structure": "a calculated one from the Alexandria database"}, "ground_state": {"method": "r²SCAN+rVV10", "program": "dft", "energy_above_hull_meV_per_atom": 1}, "notes_on_the_results": {"notes": ["By their coarse meshes of k-points, the list's energies can be several meV off.", "Spins are opposed in half of the Pa–Pa pairs at 4.67 Å. The spins form (012) layers 3.1 Å apart, two up and two down.", "This is the lowest state found from 13 collinear starts. The list's distances and energies, per Pa, are from rougher runs with fewer k-points, on the structure relaxed from parallel spins. With the two compared states relaxed and with the full k-points, this state lies 112 meV per Pa below parallel spins. The list leaves out further states, from −0.1 up.", "The ground state's band edges weren't searched for again with spin–orbit coupling, so its gap with that may be too wide."]}}